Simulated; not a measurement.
{"formula": "MnNiAu", "space_group": "Imm2", "property": "electric field gradients and quadrupole couplings", "method": {"name": "r²SCAN", "program": "our DFT code", "known_error": "These runs use our DFT code's usual PAW data, as the ground state did."}, "notes": ["The gradients are for atoms at rest. Vzz is the tensor's principal value of largest size. A coupling is the size of eQVzz/h, for the isotope's tabulated quadrupole moment Q (Stone, IAEA, INDC(NDS)-0833, 2021).", "Spin–orbit coupling is left out, which can move the gradients at and beside Au. In our tests it moved some heavy elements' by next to nothing, and Bi's in Bi₂Se₃ by over half.", "The gradients are those of the magnetic state, whose order, uneven filling of the orbitals or slight distortion can give a site a gradient or an asymmetry that the structure's symmetry forbids. Where it makes a site's atoms differ, the largest is given. An NQR line leaves out the hyperfine field of that order, which would split it.", "The remaining notes are on the crystal's structure and ground state.", "r²SCAN can give a metal moments that are too large, or that the real one lacks, and can choose the wrong order.", "r²SCAN's large moments on Mn made several metals' volumes over 5% too large in our tests."], "caution": "Some of these results are doubtful; see the notes after them.", "structure": {"cell": {"a": 2.944, "b": 3.4, "c": 8.469}, "sites": [["Mn", "2a", 0, 0, 0], ["Ni", "2a", 0, 0, 0.357], ["Au", "2a", 0, 0, 0.6807]], "relaxed_in": "r²SCAN", "starting_structure": "a calculated one from the Alexandria database"}, "values": {"sites": {"Mn": {"Vzz_1e21_V_per_m2": 1.48, "asymmetry": 0.13, "isotope": "55Mn", "quadrupole_coupling_size_MHz": 11.8, "highest_NQR_line_MHz": 3.54}, "Ni": {"Vzz_1e21_V_per_m2": 3.18, "asymmetry": 0.38, "isotope": "61Ni", "quadrupole_coupling_size_MHz": 12.4, "highest_NQR_line_MHz": 6.37}, "Au": {"Vzz_1e21_V_per_m2": -11.5, "asymmetry": 0.62, "Vzz_axis": "along c (along its bonds to Mn and Ni)", "isotope": "197Au", "quadrupole_coupling_size_MHz": 152, "highest_NQR_line_MHz": 80.7}}}, "ground_state": {"method": "r²SCAN", "program": "our DFT code", "energy_above_hull_meV_per_atom": 97, "magnetic_order": "antiferromagnetic"}, "notes_on_the_results": {"notes": ["By Löwdin's projections in our DFT code, Au's d orbitals hold 9.69 electrons, and dxy + dx²−y² − (dxz + dyz)/2 − dz² is +0.04, with z along the axis of Vzz. These counts move charge from anions to cations, so they compare only between sites with like neighbours, and to about 0.03 electron. A positive imbalance makes Vzz more positive, but uneven p orbitals, which aren't counted, often outweigh it.", "The gradient at Au is less sure than the known error says. Those of linear gold(I) were 11 to 38% too small, and those of square-planar gold(III) up to 1.9 mm/s off, most of all where the measured one is near zero.", "The gradient at Ni is less sure than the known error says. In our repeats of gradients over 0.3 × 10²¹ V/m² that passed our other checks, our DFT code's and VASP's sizes differed by over a quarter at 17 of 48 sites of Ni, against 4% of the sites of most other elements.", "At Mn and Ni, a coarser mesh of k-points may change the gradient by up to a quarter, or by 0.04 × 10²¹ V/m² where it is small."]}, "run_times": {"this_property": ["Our DFT code, r²SCAN single point with electric field gradients (6 atoms, 4,480 k-points, spin-polarised): 62 s on 16 vCPUs (Intel Xeon).", "Our DFT code, r²SCAN single point with electric field gradients on a coarser k-mesh as a check (6 atoms, 2,244 k-points, spin-polarised): 2.0 min on 4 vCPUs (Intel Xeon).", "Our DFT code, r²SCAN single point (6 atoms, 1,080 k-points, spin-polarised): 7.4 min on 4 vCPUs (Intel Xeon).", "Together these used 54 vCPU-minutes."]}}